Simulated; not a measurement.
{"formula": "LuAl3", "space_group": "Pm-3m", "property": "optical response and colour of a metal", "method": {"name": "r²SCAN", "program": "dft", "known_error": "In our tests on 21 metals, its reflectance near 633 nm missed the measured one by 4 percentage points in the median, but by 19 to 28 in copper, TiN and AuAl₂, and in an earlier test by 38 in VN."}, "notes": ["The spectrum is that of independent particles, without local fields or spin–orbit coupling. The free electrons' damping isn't calculated, but taken as 0.1 eV. The transitions between bands are smeared by 0.1 eV, and their lifetimes, which would smooth peaks and dips, are left out.", "A reflectance is a flat surface's at normal incidence, and the colour is that of its mirror reflection in daylight. They and ε are means over polarisations. The film is free-standing and has that mean ε, and the sunlight is AM1.5G. The sphere is far smaller than the wavelength, and a value for a range is a mean over photon energy.", "The lowest plasmon is taken as the first energy at which ε₁ rises through zero with an ε₂ under 2, or under 5 if that zero is sharp. The strongest peak of energy loss can lie far higher. Over 8 eV ε₁ often grazes zero, so the plasmon can be many eV wide, and another zero could have counted. Its energy hasn't been tested against measurement."], "caution": "The crystal's structure or ground state is in some doubt; see the notes after the results.", "values": {"unscreened_plasma_energy_of_free_electrons_eV": 6.21, "lowest_plasmon_eV": 15.79, "interband_onset_eV": null, "reflectance_percent": {"450 nm": 61, "550 nm": 62, "633 nm": 60, "650 nm": 60}, "permittivity_at_633_nm": {"ε1": 6.9, "ε2": 35}, "interband_ε2": {"0.5 eV": 4.5, "0.75 eV": 6.9, "1 eV": 12, "1.25 eV": 16, "1.5 eV": 16, "2 eV": 34, "3 eV": 23, "5 eV": 7.6}, "colour_CIELAB": {"L*": 83, "a*": -2, "b*": 0, "C*": 2}, "sunlight_absorbed_by_an_opaque_piece_percent": 40, "daylight_through_a_10_nm_film_percent": 12, "absorption_of_a_small_sphere_in_water_um2_per_um3": {"400 to 700 nm": 8.9, "700 to 1350 nm": 5.5}, "mean_interband_ε2_from_800_to_2500_nm": 11}, "structure": {"cell": {"a": 4.159}, "sites": [["Lu", "1a", 0, 0, 0], ["Al", "3c", 0, 0.5, 0.5]], "relaxed_in": "r²SCAN", "starting_structure": "a calculated one from the Materials Project"}, "ground_state": {"method": "r²SCAN", "program": "dft", "energy_above_hull_meV_per_atom": 0, "magnetic_order": "none"}, "notes_on_the_results": {"notes": ["The mean ε₁ first rises through zero at 1.13 eV, but with an ε₂ of 17 that is too damped to count as a plasmon. The lowest zero that is sharp, or has little loss, is the plasmon at 15.79 eV.", "Up to 8 eV, the mean ε₂ of the transitions between bands has a local peak of 36 at 1.9 eV. It is already over 1 at 0.3 eV, the lowest energy that is looked at, so no onset is given. A clear window, in which it stays under 1 just above the plasmon, is looked for only where the plasmon lies under 5 eV.", "Between 0.5 and 5 eV, a small sphere of it in water absorbs with its most prominent peak at 1.06 eV, where its cross-section for each volume is 7.0 μm² per μm³ and ε is −3.3 + 16i. By 5 eV that cross-section has risen further, to 66. The sphere's plasmon needs ε₁ near −3.5 and a small ε₂.", "The remaining notes are on the crystal's structure and ground state.", "Learned potentials relaxed some other structures of this formula and put them higher, and DFT didn't calculate them, so one may still be lower."]}, "run_times": {"this_property": ["r²SCAN single point with independent-particle optics (4 atoms, 864 k-points, 27 empty bands): 44 s on 4 vCPUs (AMD EPYC)."]}}